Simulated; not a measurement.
{"formula": "Ag2CdSnTe4", "space_group": "I-42m", "property": "piezoelectric response", "method": {"name": "r²SCAN+rVV10, from the Berry phases and stresses of strained cells, the Born charges and the vibrations at Γ, at 0 K, with the response to a field in r²SCAN", "program": "dft", "known_error": "In our tests of r²SCAN on three crystals like wurtzite, d₃₃ was 2 to 20% from the measured one, and a soft crystal's coefficients, or those whose electrons' and atoms' parts largely cancel, can be much further off."}, "notes": ["The coefficients are the independent ones of one domain, in Voigt's notation, with x along a and y in the plane of a and b. e is for a held strain, and d for a free crystal.", "The values leave out spin–orbit coupling.", "The remaining notes are on the crystal's structure and ground state.", "r²SCAN+rVV10 puts Cu's and Ag's filled d levels too high, so such a compound's gap is typically 0.6 to 1.1 eV too narrow, and can close.", "With spin–orbit coupling a gap in r²SCAN+rVV10 is usually too narrow, so it needn't be nearer the real one than the gap without."], "caution": "Some of these results are doubtful; see the notes after them.", "values": {"largest_longitudinal_e_C_per_m2": null, "largest_longitudinal_d_pC_per_N": null, "largest_shear_d_pC_per_N": null, "size_of_hydrostatic_d_pC_per_N": null, "largest_longitudinal_g_mV_m_per_N": null, "largest_thickness_coupling_k2_percent": null, "largest_shear_thickness_coupling_k2_percent": null, "largest_clamped_film_e31f_C_per_m2": null, "largest_harvesting_figure_GPa": null, "e_C_per_m2": null, "d_pC_per_N": null}, "structure": {"cell": {"a": 6.414, "c": 12.947}, "sites": [["Ag", "4d", 0, 0.5, 0.25], ["Cd", "2a", 0, 0, 0], ["Sn", "2b", 0, 0, 0.5], ["Te", "8i", 0.2458, 0.2458, 0.3713]], "relaxed_in": "r²SCAN+rVV10", "starting_structure": "a calculated one, made by putting other elements into a structure from the Materials Project or the Crystallography Open Database and relaxing it with the learned potential PET-OMat"}, "ground_state": {"method": "r²SCAN+rVV10", "program": "dft", "energy_above_hull_meV_per_atom": 26, "magnetic_order": "none"}, "notes_on_the_results": {"notes": ["The numbers that follow are only as calculated, and are too unsure to count as results. In r²SCAN+rVV10 the least direct gap is only 0.15 eV, under our limit of 0.3 eV, below which the response to a field may not be converged.", "Piezoelectric stress coefficients, with x along a and y in the plane of a and b: e₁₄ = −0.08 and e₃₆ = −0.10 C/m². Strain coefficients, for a free crystal, as calculated but too unsure to count: d₁₄ = −4.4 and d₃₆ = −5.4 pC/N.", "Elastic constants, with the atoms free and no field: C₁₁ = 54.2, C₁₂ = 40.0, C₁₃ = 39.4, C₃₃ = 54.9, C₄₄ = 17.4 and C₆₆ = 18.6 GPa.", "The longitudinal e is largest in size along (x, y, z) = (0.58, 0.58, 0.58), at −0.10 C/m². Of that, +0.67 comes from the electrons with the atoms held, and −0.77 from the atoms' shifts.", "A plate's most nearly longitudinal thickness vibration has a coupling k² of up to 0.1%, with the plate's normal along (x, y, z) = (0.57, 0.57, 0.59). Along it, the static permittivity with the cell held is 14.5, and the stiffness against stretching is 68 GPa. A shear thickness vibration's k² is up to 0.3%, with the normal along (x, y, z) = (0.69, 0.00, 0.72). Its motion is along (x, y, z) = (0.00, 1.00, 0.00), with an e of 0.09 C/m² in size and a stiffness at zero field of 18.0 GPa. The static permittivity along that normal is 14.4.", "In a film that its substrate holds in the plane, the transverse coefficient e₃₁,f, which is the charge on its faces for a stretch in the plane, is up to 0.10 C/m² in size, with the film's normal along (x, y, z) = (0.57, 0.57, 0.59). With that normal, e₃₁,f is +0.10 C/m² for a stretch along (x, y, z) = (0.71, −0.71, 0.00), against +0.09 for one across that. Of the +0.10, −0.62 comes from the electrons with the atoms held, and +0.72 from the atoms' shifts. The harvesting figure e₃₁,f²/ε is up to 0.1 GPa, with the normal along c, where the film's relative permittivity is 14.0.", "In size, the largest longitudinal d is 2.7 pC/N, along (x, y, z) = (0.58, 0.58, 0.58). The largest voltage coefficient g of a plate with electrodes on its faces, which is d over the free crystal's permittivity, both along its normal, is 21.0 mV m/N, along (x, y, z) = (0.57, 0.57, 0.58). The largest shear coefficient of any cut is 5.4 pC/N in size, with the field along c, and the shear in the plane normal to the field. The crystal isn't polar, so an equal pressure on all sides gives no polarisation.", "The electrons' and the atoms' parts largely cancel, so e and the figures that follow from it are rough."]}, "run_times": {"this_property": ["r²SCAN+rVV10 finite-difference Γ-point phonons with their ground state (8 atoms, 147 k-points): 81 s on 16 vCPUs (AMD EPYC).", "r²SCAN DFPT permittivity and Born charges with their ground state (8 atoms, 147 k-points, 8×8×8 k-mesh for the density and further k-points of its own for the field's response): 59 s on 16 vCPUs (AMD EPYC).", "r²SCAN+rVV10 single point with Berry-phase polarisation (8 atoms, 7×7×7 k-mesh): 1.9 min on 4 vCPUs (AMD EPYC).", "r²SCAN+rVV10 single point with Berry-phase polarisation, 4 runs (8 atoms, 7×7×7 k-mesh): 72 s to 2.1 min each on 16 vCPUs (AMD EPYC), summing to 6.2 min.", "Together these used 2.4 vCPU-hours."]}}